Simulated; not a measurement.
{"series": "Permittivity and gap: perovskite SrTiO₃ with n times 1 Ce for Ti, in the lowest arrangement found, stress-free", "what_changes": "the share", "about": "These values are gathered from the members' own records, and the series may have further members that aren't given here. A pair of members is compared in the methods that have both. The methods disagree on it if two put it in opposite orders, each by more than any stated margin, and it's otherwise too close to tell if one is within that margin. Signs are counted likewise. A percentage is null where the mean size is within the margin. Agreement between methods doesn't show that they're right.", "quantities": [{"quantity": "1000 over the mean static permittivity", "methods_and_checks": [{"for": ["n = 0"], "about": "DFT in VASP at 0 K, in small ordered cells, from structures that the learned potential PET-MAD proposed. Each functional has its own relaxations. A ferroelectric cell's permittivity is that of one frozen domain. So a dopant or strain that makes it more polar can lower it here, and yet raise it at room temperature, by bringing the Curie point nearer. No such permittivity has a check against measurements. Of the checks against measurements that bear on such cells, r²SCAN+rVV10 passed 2 and missed 2, as the members' records say. Undoped SrTiO₃ is slightly ferroelectric here in r²SCAN+rVV10 and PBEsol, but not in the LDA, so a change that undoes this can raise its permittivity. The real crystal isn't polar even when cold, because of its ions' quantum motion, which is left out here."}, {"for": ["n = 1 in 8 formula units, Sr₈Ti₇CeO₂₄", "n = 1 in 4 formula units, Sr₄Ti₃CeO₁₂"], "about": "DFT in VASP at 0 K, in small ordered cells, from structures that the learned potential PET-MAD proposed. Each functional has its own relaxations. A ferroelectric cell's permittivity is that of one frozen domain. So a dopant or strain that makes it more polar can lower it here, and yet raise it at room temperature, by bringing the Curie point nearer. No such permittivity has a check against measurements. Of the checks against measurements that bear on such cells, r²SCAN+rVV10 passed 2 and missed 3, as the members' records say. It missed the check of changes with doping and alloying. A doped cell is one arrangement in one shape of cell, either of which can decide the sign of a change. Undoped SrTiO₃ is slightly ferroelectric here in r²SCAN+rVV10 and PBEsol, but not in the LDA, so a change that undoes this can raise its permittivity. The real crystal isn't polar even when cold, because of its ions' quantum motion, which is left out here."}], "members": [{"member": "n = 0", "note": "By formal charges, its ions' shifts give a polarisation in µC/cm² of 8.6 in r²SCAN+rVV10, 13.5 in PBEsol and 0 in the LDA. Its own record lists a doubt.", "r²SCAN+rVV10": 1.5, "PBEsol": 3.1, "LDA": 1.5}, {"member": "n = 1 in 8 formula units, Sr₈Ti₇CeO₂₄", "note": "By formal charges, its ions' shifts give a polarisation in µC/cm² of 23.7 in r²SCAN+rVV10, 25.6 in PBEsol and 23.2 in the LDA. Its own record lists a doubt.", "r²SCAN+rVV10": 19.6, "PBEsol": 20.4, "LDA": 19.7}, {"member": "n = 1 in 4 formula units, Sr₄Ti₃CeO₁₂", "note": "By formal charges, its ions' shifts give a polarisation in µC/cm² of 21.5 in r²SCAN+rVV10, 25 in PBEsol and 23.3 in the LDA. Its own record lists a doubt.", "r²SCAN+rVV10": 21.4, "PBEsol": 23.0, "LDA": 20.8}], "agreement": {"margin": 0.4, "all methods": {"on_each_member's_sign": {"agree": 3, "disagree": 0}, "on_each_pair's_order": {"agree": 3, "disagree": 0}}, "PBEsol against r²SCAN+rVV10": {"on_each_member's_sign": {"agree": 3, "disagree": 0}, "on_each_pair's_order": {"agree": 3, "disagree": 0}, "mean_difference": 1.33, "mean_absolute_difference_as_percent_of_the_mean_size": 9.4, "mean_absolute_difference_in_changes_between_members_as_percent_of_their_mean_size": 4.0}, "LDA against r²SCAN+rVV10": {"on_each_member's_sign": {"agree": 3, "disagree": 0}, "on_each_pair's_order": {"agree": 3, "disagree": 0}, "mean_difference": -0.167, "mean_absolute_difference_as_percent_of_the_mean_size": 1.6, "mean_absolute_difference_in_changes_between_members_as_percent_of_their_mean_size": 3.5}}}, {"quantity": "the permittivity between fields of ±1 MV/cm along the most polarisable axis", "methods_and_checks": [{"for": ["n = 0"], "about": "DFT in VASP at 0 K, in small ordered cells, from structures that the learned potential PET-MAD proposed. Each functional has its own relaxations. Of the checks against measurements that bear on such cells, r²SCAN+rVV10 passed none and missed 1, as the members' records say."}, {"for": ["n = 1 in 8 formula units, Sr₈Ti₇CeO₂₄", "n = 1 in 4 formula units, Sr₄Ti₃CeO₁₂"], "about": "DFT in VASP at 0 K, in small ordered cells, from structures that the learned potential PET-MAD proposed. Each functional has its own relaxations. Of the checks against measurements that bear on such cells, r²SCAN+rVV10 passed none and missed 1, as the members' records say. A doped cell is one arrangement in one shape of cell, either of which can decide the sign of a change."}], "members": [{"member": "n = 0", "note": "The field switches it in r²SCAN+rVV10 and PBEsol. Its own record lists a doubt.", "r²SCAN+rVV10": 239.0, "PBEsol": 267.0, "LDA": 195.0}, {"member": "n = 1 in 8 formula units, Sr₈Ti₇CeO₂₄", "note": "Its own record lists a doubt.", "r²SCAN+rVV10": 55.3, "PBEsol": 52.5, "LDA": 52.1}, {"member": "n = 1 in 4 formula units, Sr₄Ti₃CeO₁₂", "note": "The field switches it in r²SCAN+rVV10 and the LDA. Its own record lists a doubt.", "r²SCAN+rVV10": 198.0, "PBEsol": 55.4, "LDA": 205.0}], "agreement": {"margin": 5.8, "all methods": {"on_each_member's_sign": {"agree": 3, "disagree": 0}, "on_each_pair's_order": {"agree": 1, "disagree": 1, "too_close_to_tell": 1}}, "PBEsol against r²SCAN+rVV10": {"on_each_member's_sign": {"agree": 3, "disagree": 0}, "on_each_pair's_order": {"agree": 2, "disagree": 0, "too_close_to_tell": 1}, "mean_difference": -39.1, "mean_absolute_difference_as_percent_of_the_mean_size": 35.2, "mean_absolute_difference_in_changes_between_members_as_percent_of_their_mean_size": 92.9}, "LDA against r²SCAN+rVV10": {"on_each_member's_sign": {"agree": 3, "disagree": 0}, "on_each_pair's_order": {"agree": 2, "disagree": 1}, "mean_difference": -13.4, "mean_absolute_difference_as_percent_of_the_mean_size": 11.0, "mean_absolute_difference_in_changes_between_members_as_percent_of_their_mean_size": 27.8}}}, {"quantity": "the gap, in eV", "methods_and_checks": [{"for": ["n = 0"], "about": "DFT in VASP at 0 K, in small ordered cells, from structures that the learned potential PET-MAD proposed. Each functional has its own relaxations, but for the hybrids and any G₀W₀, which are on the r²SCAN+rVV10 structures. Of the checks against measurements that bear on such cells, HSE06 passed 1 and missed none, as the members' records say."}, {"for": ["n = 1 in 8 formula units, Sr₈Ti₇CeO₂₄", "n = 1 in 4 formula units, Sr₄Ti₃CeO₁₂"], "about": "DFT in VASP at 0 K, in small ordered cells, from structures that the learned potential PET-MAD proposed. Each functional has its own relaxations, but for the hybrids and any G₀W₀, which are on the r²SCAN+rVV10 structures. Of the checks against measurements that bear on such cells, HSE06 passed 1 and missed none, as the members' records say. A doped cell is one arrangement in one shape of cell, either of which can decide the sign of a change."}], "members": [{"member": "n = 0", "note": "Its own record lists a doubt.", "r²SCAN+rVV10": 2.38, "PBEsol": 2.12, "LDA": 1.98, "HSE06": 3.49, "dielectric-dependent hybrid": 3.42}, {"member": "n = 1 in 8 formula units, Sr₈Ti₇CeO₂₄", "note": "Its own record lists a doubt.", "r²SCAN+rVV10": 2.73, "PBEsol": 2.47, "LDA": 2.33, "HSE06": 4.0, "dielectric-dependent hybrid": 4.08}, {"member": "n = 1 in 4 formula units, Sr₄Ti₃CeO₁₂", "note": "Its own record lists a doubt.", "r²SCAN+rVV10": 2.66, "PBEsol": 2.43, "LDA": 2.28, "HSE06": 3.97, "dielectric-dependent hybrid": 4.07}], "agreement": {"margin": 0.02, "all methods": {"on_each_member's_sign": {"agree": 3, "disagree": 0}, "on_each_pair's_order": {"agree": 2, "disagree": 0, "too_close_to_tell": 1}}, "PBEsol against r²SCAN+rVV10": {"on_each_member's_sign": {"agree": 3, "disagree": 0}, "on_each_pair's_order": {"agree": 3, "disagree": 0}, "mean_difference": -0.25, "mean_absolute_difference_as_percent_of_the_mean_size": 9.7, "mean_absolute_difference_in_changes_between_members_as_percent_of_their_mean_size": 8.6}, "LDA against r²SCAN+rVV10": {"on_each_member's_sign": {"agree": 3, "disagree": 0}, "on_each_pair's_order": {"agree": 3, "disagree": 0}, "mean_difference": -0.393, "mean_absolute_difference_as_percent_of_the_mean_size": 15.2, "mean_absolute_difference_in_changes_between_members_as_percent_of_their_mean_size": 5.7}, "HSE06 against r²SCAN+rVV10": {"on_each_member's_sign": {"agree": 3, "disagree": 0}, "on_each_pair's_order": {"agree": 3, "disagree": 0}, "mean_difference": 1.23, "mean_absolute_difference_as_percent_of_the_mean_size": 47.5, "mean_absolute_difference_in_changes_between_members_as_percent_of_their_mean_size": 57.1}, "dielectric-dependent hybrid against r²SCAN+rVV10": {"on_each_member's_sign": {"agree": 3, "disagree": 0}, "on_each_pair's_order": {"agree": 2, "disagree": 0, "too_close_to_tell": 1}, "mean_difference": 1.27, "mean_absolute_difference_as_percent_of_the_mean_size": 48.9, "mean_absolute_difference_in_changes_between_members_as_percent_of_their_mean_size": 105.7}}}]}